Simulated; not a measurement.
{"formula": "CaScIrO6", "space_group": "P-31c", "property": "magnetic ordering temperature, exchange couplings and magnons", "method": {"name": "r²SCAN linear response, with a classical Monte Carlo", "program": "The DFT code and UppASD 6.0.2"}, "notes": ["These values belong to the calculated collinear order, which may well not be the real one, and another order would have others.", "The spins are turned slightly, with all the electrons free to relax, and the energy is mapped on E = −Σ J e·e over pairs of unit vectors, so a positive J favours parallel spins.", "The Curie–Weiss temperature is much rougher than an ordering temperature, and can have the wrong sign where couplings compete.", "A coupling's neighbours are the number of such pairs that an atom of its first site has, on average.", "The values leave out spin–orbit coupling.", "The remaining notes are on the crystal's structure and ground state.", "Without a U, r²SCAN can turn an insulating oxide or halide with moments into a metal.", "The magnetic orders were compared without spin–orbit coupling, which is strong on Ir, and can change which is lowest.", "r²SCAN can give a metal moments that are too large, or that the real one lacks, and can choose the wrong order."], "caution": "Some of these results are doubtful; see the notes after them.", "values": {"curie_temperature_K": 118, "mean_field_temperature_K": 175, "curie_weiss_temperature_K": 175, "model_keeps_the_order": true, "magnon_bandwidth_meV": 66, "spin_wave_stiffness_meV_Å2": 100, "exchange_stiffness_pJ_per_m": 0.68, "mean_spins_with_what_they_induce_μB": {"Ir": 2.0}, "chief_couplings": [{"pair": "Ir–Ir", "distance_Å": 5.27, "neighbours": 6, "J_meV": 3.64}, {"pair": "Ir–Ir", "distance_Å": 5.75, "neighbours": 6, "J_meV": 5.59}, {"pair": "Ir–Ir", "distance_Å": 7.8, "neighbours": 6, "J_meV": -0.35}, {"pair": "Ir–Ir", "distance_Å": 9.13, "neighbours": 6, "J_meV": -0.26}, {"pair": "Ir–Ir", "distance_Å": 9.41, "neighbours": 6, "J_meV": -0.52}, {"pair": "Ir–Ir", "distance_Å": 9.41, "neighbours": 6, "J_meV": -0.04}, {"pair": "Ir–Ir", "distance_Å": 10.54, "neighbours": 6, "J_meV": -0.23}]}, "structure": {"cell": {"a": 5.27, "c": 9.759}, "sites": [["Ca", "2b", 0, 0, 0], ["Sc", "2c", "1/3", "2/3", 0.25], ["Ir", "2d", "2/3", "1/3", 0.25], ["O", "12i", 0.0279, 0.3771, 0.6409]], "relaxed_in": "r²SCAN", "starting_structure": "a calculated one from the Alexandria database"}, "ground_state": {"method": "r²SCAN", "program": "dft", "energy_above_hull_meV_per_atom": 92, "magnetic_order": "ferromagnetic"}, "notes_on_the_results": {"notes": ["An oxide or a halide without a gap is often a false metal, whose couplings can be far from the real crystal's.", "In this calculation it is a metal. The moment on O (0.14 μB) counts as induced, and not as a spin. Induced moments are by Hirshfeld's partitioning.", "All of one atom's couplings add up to: Ir +45.1 meV. The model fades them out between 12 and 24 Å, and each sum is of the faded ones, though the chief couplings are given whole.", "In the model this order is stable against every small turn, so no spiral, canting or other order lies lower.", "The magnons are from linear spin-wave theory without anisotropy. Their stiffness is the geometric mean of three principal values that run from 63 to 250 meV Å². The higher magnons would be broadened by the electrons' spin flips.", "The response is on a k-mesh of 500 points, with a smearing of 0.1 eV.", "A metal's distant couplings converge slowly. In our test on 142 metals of up to 16 atoms, by the force theorem, a k-mesh 1.5 times as fine, with the couplings faded out by 36 Å, changed the mean-field temperature by a median 1%. It changed those stiffnesses and magnon speeds that we would give as values by a median 3%, and one in ten by over 14%, and it reversed the order's stability against small turns in 9 of the metals.", "The remaining notes are on the crystal's structure and ground state.", "The Ir ions lie on a symmetry axis and, by a rough count from the net moment, may have their d level partly filled. Uniform strains that split it led to no clearly lower state, but no run started from a Jahn–Teller distortion that alternates from ion to ion. So r²SCAN could have missed a gap that needs such a distortion, or an order of the orbitals or charges."]}, "run_times": {"this_property": ["r²SCAN single point (18 atoms, 75 k-points, spin-polarised, light settings): 11 s on 4 vCPUs (AMD EPYC).", "r²SCAN single point with exchange couplings (18 atoms, 500 k-points, spin-polarised): 6.2 min on 8 vCPUs (Intel Xeon).", "UppASD, classical Heisenberg Monte Carlo temperature scan with the model's ground state and spin waves (2 spins and 490 couplings per cell, supercells of some thousands of spins): 3.5 min on 2 vCPUs (AMD EPYC).", "Together these used 57 vCPU-minutes."]}}